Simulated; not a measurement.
{"formula": "NaP4N7", "space_group": "C2/c", "property": "lattice thermal conductivity", "of": {"temperature_K": 600}, "method": {"name": "the phonons' Boltzmann equation with three-phonon, four-phonon and isotope scattering, and wave-like tunnelling between branches, on forces from r²SCAN", "program": "The DFT code, phono3py 4.13 and FourPhonon 1.3, with our own scripts for the force constants", "known_error": "In our test of r²SCAN near 300 K on 44 crystals that are bonded in three dimensions, it lay typically 13% above single crystals' measured values and 50% above polycrystals', and one in ten was off by a factor of 2."}, "notes": ["The crystal is taken as perfectly ordered, and any mixing of its elements on one kind of site, as in a solid solution, would usually lower the conductivity, and greatly if their masses differ widely.", "The conductivity is a mean over directions, for the perfect lattice as it is at 0 K, whether or not that survives to this temperature.", "The force constants were fitted to the forces in 70 randomly displaced supercells, with Born charges found by perturbation theory with r²SCAN.", "The strongest bonds set the cubic forces' share, which says little of a loosely held atom.", "The carriers' medians are weighted by the heat that each mode carries, and that of the free path needn't be the product of the other two. These medians follow whichever modes still carry the heat, so more scattering can raise them.", "The carriers' speed along a direction is only its part that way, and the figures that name no direction are of the mean.", "Branches are counted from the lowest at each wavevector.", "The phonons' mesh has 270 wavevectors, and a listed mode's share of the heat is that of all its equivalent wavevectors together. The modes nearest Γ also stand for the longer waves that the mesh misses, so their shares, and those of the lowest frequencies, depend on the mesh. The four-phonon rates are sampled at random, so the lifetime and share of a mode that is scattered mostly that way can be far off.", "Tunnelling between branches is in the conductivity, and is left out of the shares of the heat and of the medians.", "An element's sites are numbered in the order in which the structure lists them.", "Wavevectors q are in the reciprocal axes of the conventional cell.", "The remaining notes are on the crystal's structure and ground state.", "The gap in r²SCAN is typically 20 to 30% too narrow, by our tests."], "values": {"conductivity_W_per_m_K": 9.1, "conductivity_by_axis_W_per_m_K": {"a": 6.1, "b": 8.1, "c": 14}, "principal_conductivities_W_per_m_K": [5.5, 8.1, 14], "isotopically_pure_conductivity_W_per_m_K": 9.2, "conductivity_in_100_nm_grains_W_per_m_K": 6.5, "conductivity_by_axis_within_one_100_nm_grain_W_per_m_K": {"a": 4.2, "b": 5.6, "c": 9.9}, "frequency_below_which_heat_is_carried_in_100_nm_grains_cm-1": {"50%": 134, "90%": 507}, "percent_of_heat_by_the_lowest_three_branches_in_100_nm_grains": 53, "lattice_thermal_diffusivity_mm2_per_s": 3.0, "isochoric_heat_capacity_MJ_per_m3_K": 3.09, "heat_carriers": {"median_free_path_nm": 31, "median_speed_km_per_s": 4.6, "median_lifetime_ps": 6.1, "percent_of_heat_capacity_that_carries_half_the_heat": 0.71}, "heat_carriers_along_the_best_direction": {"median_speed_km_per_s": 4.1, "median_lifetime_ps": 4.9, "percent_of_heat_capacity_that_carries_half_the_heat": 0.66}, "heat_carriers_along_the_worst_direction": {"median_speed_km_per_s": 2.9, "median_lifetime_ps": 6.9, "percent_of_heat_capacity_that_carries_half_the_heat": 0.3}, "frequency_below_which_heat_is_carried_cm-1": {"50%": 98, "90%": 417}, "percent_of_heat_by_frequency_cm-1": {"0 to 100": 53, "100 to 200": 18, "200 to 300": 13, "300 to 400": 5, "400 to 500": 4, "500 to 600": 2, "600 to 700": 1, "over 700": 4}, "percent_of_heat_by_branch": {"1": 24, "2": 32, "3": 12, "4": 1, "5": 0, "6": 0, "7 to 72": 32}, "modes_that_carry_the_most_heat": [{"branch": 2, "at": "q = (0, 0, 1/9)", "equivalent_wavevectors": 2, "frequency_cm-1": 42, "speed_km_per_s": 5.7, "lifetime_ps": 86, "percent_of_heat": 6.2}, {"branch": 2, "at": "q = (0, 1/5, 0)", "equivalent_wavevectors": 2, "frequency_cm-1": 44, "speed_km_per_s": 5.2, "lifetime_ps": 65, "percent_of_heat": 4.4}, {"branch": 1, "at": "q = (1/3, 0, −1/9)", "equivalent_wavevectors": 2, "frequency_cm-1": 57, "speed_km_per_s": 5.4, "lifetime_ps": 36, "percent_of_heat": 2.9}, {"branch": 2, "at": "q = (1/3, 0, 0)", "equivalent_wavevectors": 2, "frequency_cm-1": 44, "speed_km_per_s": 4.5, "lifetime_ps": 46, "percent_of_heat": 2.8}, {"branch": 1, "at": "q = (0, 1/5, 0)", "equivalent_wavevectors": 2, "frequency_cm-1": 35, "speed_km_per_s": 4.6, "lifetime_ps": 53, "percent_of_heat": 2.8}, {"branch": 3, "at": "q = (0, 1/5, 1/9)", "equivalent_wavevectors": 4, "frequency_cm-1": 98, "speed_km_per_s": 8.9, "lifetime_ps": 6.1, "percent_of_heat": 2.1}, {"branch": 1, "at": "q = (1/3, 1/5, −1/9)", "equivalent_wavevectors": 4, "frequency_cm-1": 65, "speed_km_per_s": 4.5, "lifetime_ps": 20, "percent_of_heat": 1.8}, {"branch": 3, "at": "q = (0, 0, 1/9)", "equivalent_wavevectors": 2, "frequency_cm-1": 72, "speed_km_per_s": 9.6, "lifetime_ps": 8.9, "percent_of_heat": 1.8}], "heat_capacity_weighted_anharmonic_linewidth_percent_of_frequency": 1.9, "cubic_forces_at_classical_thermal_displacements_percent_of_harmonic": 15, "four_phonon_percent_of_heat_carrying_phonons_scattering": 15, "tunnelling_percent_of_conductivity": 10}, "structure": {"cell": {"a": 12.333, "b": 8.525, "c": 5.146, "beta": 102.67}, "sites": [["Na", "4e", 0, 0.2069, 0.25], ["P", "8f", 0.1225, 0.4188, 0.7864], ["P", "8f", 0.1724, 0.0771, 0.8015], ["N", "4e", 0, 0.521, 0.25], ["N", "8f", 0.1303, 0.0488, 0.07], ["N", "8f", 0.1425, 0.2491, 0.6881], ["N", "8f", 0.1845, 0.4515, 0.1081]], "relaxed_in": "r²SCAN", "starting_structure": "a calculated one from the Materials Project"}, "ground_state": {"method": "r²SCAN", "program": "dft", "energy_above_hull_meV_per_atom": 0, "magnetic_order": "none"}, "notes_on_the_results": {"notes": ["The direction of the lowest principal value lies 2° from the normal to b and c.", "The conductivity would be 18% higher without four-phonon scattering, and unchanged in the relaxation-time approximation.", "Our own correction for the longest sound waves, which phono3py's mesh samples poorly, gives 14% of the conductivity.", "The grains' walls are taken to scatter every phonon. The conductivity in grains includes 0.96 W/(m K) of tunnelling, which was calculated again with the walls' scattering added to the modes' widths. The values by axis within one grain include tunnelling.", "Tunnelling isn't calculated again for the mean values without four-phonon scattering and with one isotope of each element, but is held at 0.95 W/(m K).", "By the fitted force constants, the lowest optical mode at Γ is 139 cm⁻¹, with 53% of its kinetic energy on Na, 24% on N (16% on N2) and 23% on P (21% on P2); and the lowest mode of the waves that double the cell, at q = (1/2, 1/2, 0), is 86 cm⁻¹, with 49% of its kinetic energy on N (15% on N3 and 12% on N1) and 47% on P (26% on P1 and 21% on P2). A mode can be low because its atoms are heavy, so these shares needn't show which atom is held most loosely.", "A separate calculation of its harmonic spectrum, by frozen waves, found no imaginary mode at its own wavevectors."]}, "run_times": {"this_property": ["Drawing of randomly displaced supercells: 2 s on 4 vCPUs (AMD EPYC).", "r²SCAN single point, 72 runs: from 6 s (72 atoms, 6 k-points) to 22 s (120 atoms, 2×2×2 k-mesh) on 16 vCPUs (AMD EPYC), summing to 13 min.", "r²SCAN single point, 2 runs (72 atoms, 3 k-points): 10 s each on 4 vCPUs (AMD EPYC).", "r²SCAN DFPT permittivity and Born charges with their ground state (24 atoms, 36 k-points, further k-points of its own for the field's response): 15 s on 16 vCPUs (AMD EPYC).", "phono3py and FourPhonon, phonon Boltzmann transport with three-phonon scattering and randomly sampled four-phonon processes, after a fit of force constants to given forces (24 atoms, 270 three-phonon q-points): 6.6 min on 16 vCPUs (Intel Xeon).", "Together these used 5.4 vCPU-hours."]}}